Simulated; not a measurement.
{"formula": "Hf5Si3", "space_group": "I4/mcm", "property": "electric field gradients and quadrupole couplings", "method": {"name": "r²SCAN", "program": "dft", "known_error": "In our tests on 74 crystals, 83 quadrupole couplings of various elements lay typically 10% from the measured ones, and within 25% four times in five, though small ones can be far off."}, "notes": ["The gradients are for atoms at rest. Vzz is the tensor's principal value of largest size. A coupling is the size of eQVzz/h, for the isotope's tabulated quadrupole moment Q (Stone, IAEA, INDC(NDS)-0833, 2021). A site's number counts its element's sites in the structure's order.", "Spin–orbit coupling is left out, which can move the gradients at and beside Hf. In our tests it moved some heavy elements' by next to nothing, and Bi's in Bi₂Se₃ by over half."], "caution": "Some of these results are doubtful; see the notes after them.", "values": {"sites": {"Hf1": {"Vzz_1e21_V_per_m2": 28.1, "asymmetry": 0.0, "Vzz_axis": "along c", "isotope": "177Hf", "quadrupole_coupling_size_MHz": 2293, "highest_NQR_line_MHz": 491}, "Hf2": {"Vzz_1e21_V_per_m2": -1.69, "asymmetry": 0.46, "Vzz_axis": "at 79° to its shortest bond (to Si)", "isotope": "177Hf", "quadrupole_coupling_size_MHz": 137, "highest_NQR_line_MHz": 28.8}, "Si1": {"Vzz_1e21_V_per_m2": 1.29, "asymmetry": 0.0}, "Si2": {"Vzz_1e21_V_per_m2": 2.76, "asymmetry": 0.73}}}, "structure": {"cell": {"a": 6.871, "c": 12.367}, "sites": [["Hf", "4c", 0, 0, 0], ["Hf", "16l", 0.1635, 0.6635, 0.149], ["Si", "4a", 0, 0, 0.25], ["Si", "8h", 0.37, 0.87, 0]], "relaxed_in": "r²SCAN", "starting_structure": "a calculated one from the Alexandria database"}, "ground_state": {"method": "r²SCAN", "program": "dft", "energy_above_hull_meV_per_atom": 79, "magnetic_order": "none"}, "notes_on_the_results": {"notes": ["At Si1 and Si2, a coarser mesh of k-points may change the gradient by up to a quarter, or by 0.04 × 10²¹ V/m² where it is small.", "The remaining notes are on the crystal's structure and ground state.", "Another structure of this formula, one from the Materials Project in space group P6_3/mcm, lies 41 meV per atom below the crystal."]}, "run_times": {"this_property": ["r²SCAN single point with electric field gradients (16 atoms, 800 k-points): 37 s on 16 vCPUs (Intel Xeon).", "r²SCAN single point with electric field gradients (16 atoms, 288 k-points): 50 s on 4 vCPUs (Intel Xeon).", "Together these used 13 vCPU-minutes."]}}